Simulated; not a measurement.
{"formula": "CuBS2", "space_group": "I-42d", "property": "point defect", "of": {"defect": "Cr on Cu's site"}, "method": {"name": "HSE06 supercell at one k-point, with the atoms held where r²SCAN left them after a search in PBEsol, and corrected for its size", "program": "VASP 6.6.1, with our DFT code for the band gap and the permittivities, and pydefect 0.10.1 for the correction", "known_error": "Twelve levels of V to Ni in five semiconductors, none an oxide or halide, lay 0.2 eV too near the valence band on average and up to 0.75."}, "notes": ["Charges from +3 to −3 were calculated, in a supercell of 64 atoms whose images lie 10.0 Å apart. There, at one mean-value k-point, away from Γ, VASP relaxed 38 defect structures with PBEsol, and then, with r²SCAN, the best at each charge that the defect held. A relaxation stops, often at its first step in the second functional, once it is predicted to gain under 4 meV more in the first or 8 meV in the second, and that gain is counted. One that runs out of steps may have up to 50 meV left. The size correction (after Kumagai and Oba) uses a static permittivity of 9.0 to 9.2 by axis.", "Where Cr has a partly filled d or f shell, its levels are less sure, since its structures and spins are r²SCAN's, and a hybrid too can misplace such a shell.", "Only the nearest neighbours are listed, so longer bonds may be left out.", "The remaining notes are on the crystal's structure and ground state.", "r²SCAN puts Cu's and Ag's filled d levels too high, so such a compound's gap is typically 0.6 to 1.1 eV too narrow, and can close."], "caution": "Some of these results are doubtful; see the notes after them.", "values": {"host_band_gap_eV": 2.77, "stable_charges": [1, 0], "transition_levels": [{"charges": "+1/0", "above_valence_band_eV": 1.15, "below_conduction_band_eV": 1.62}]}, "structure": {"cell": {"a": 4.988, "c": 9.042}, "sites": [["Cu", "4a", 0, 0, 0], ["B", "4b", 0, 0, 0.5], ["S", "8d", 0.303, 0.25, 0.125]], "relaxed_in": "r²SCAN", "starting_structure": "a calculated one from the Materials Project"}, "ground_state": {"method": "r²SCAN", "program": "our DFT code", "energy_above_hull_meV_per_atom": 0, "magnetic_order": "none"}, "notes_on_the_results": {"notes": ["VASP then ran HSE06 on three of the defect's structures and on the perfect cell, with the atoms held. Those are the states that were stable in r²SCAN or might become so, and the hybrid hasn't tested any other charge. The valence-band top is the perfect cell's highest level, moved by r²SCAN's step from its k-point to the true top, and the gap of 2.8 eV is HSE06's by our DFT code.", "As the Fermi level rises through the gap, the defect's charge goes from +1 to 0. (+1/0) lies 1.15 eV above the valence-band top and 1.62 eV below the conduction-band bottom. No negative state was found to be stable in the gap (though the crossing (0/−2) lies only 0.49 eV inside the conduction band).", "Counting from the valence-band top, the study from r²SCAN's energies, in the same gap, has (+1/0) at 1.26 eV.", "At a charge of +1, with four unpaired electrons and 94% of the atoms' spin on one Cr, it has 4 S at 2.33 Å, where Cu had 4 S at 2.26 Å. At a charge of 0, with five unpaired electrons and 92% of the atoms' spin on one Cr, it has 4 S at 2.35 Å, where Cu had 4 S at 2.26 Å.", "HSE06 often makes so wide a gap too narrow, by a few tenths of an eV or, in the widest, by over 2 eV, so levels may lie further from one edge or both than is given, and one just inside the true gap may be missed."]}, "run_times": {"this_property": ["Our DFT code, r²SCAN single point (8 atoms, 75 k-points): 4 s on 4 vCPUs (AMD EPYC).", "Our DFT code, HSE06 single point with band energies (8 atoms, 75 k-points, bands at 2 k-points): 20 s on 16 vCPUs (AMD EPYC).", "Our DFT code, r²SCAN single point with band energies (8 atoms, 6×6×6 k-mesh, bands at 4 k-points): 6 s on 4 vCPUs (AMD EPYC).", "Our DFT code, r²SCAN DFPT Γ-point phonons, permittivity and Born charges with their ground state (8 atoms, 128 k-points, 128-point k-mesh for the density and further k-points of its own for the field's response): 12 s on 16 vCPUs (AMD EPYC).", "pydefect, finite-size charge corrections, 43 runs: 2 to 3 s each on 4 vCPUs, summing to 1.7 min.", "Its runs, timed or not, include those on the perfect crystal, and the semilocal search for the defect's structures."]}}